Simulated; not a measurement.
{"formula": "YGaSi", "space_group": "P6_3/mmc", "property": "relaxed structure and formation energy", "method": {"name": "r²SCAN", "program": "dft", "known_error": "On alloys and other crystals with few anions or none in our tests, it missed measured formation enthalpies by 0.05 eV per atom and volumes by 1.5% on average. Its competing phases and elements may have used any of our builds. Put on one zero, their energies agreed within 0.13 meV per atom in nine of ten, but about one magnetic run in fifty ended in another state."}, "notes": ["A learned potential took the relaxation's first steps, and DFT finished it. No distortion of lower symmetry was looked for, except any that an order of spins or orbitals brings, so the crystal may be unstable against one.", "The hull is built from a list of measured and predicted phases of these elements, in the same method. Most of those were relaxed by a learned potential and then loosely by DFT, which in a few left the potential's cell as it was.", "In our tests the cohesive energies of 22 transition metals missed by 0.4 eV per atom on average, and a compound carries its elements' errors in proportion.", "The states at the Fermi level are averaged over about 0.1 eV.", "A label such as Y1 counts that element's sites, in the structure's order.", "The formation energy is relative to hcp Y (ferromagnetic in r²SCAN, unlike the real metal; the moments lower that metal by about 40 meV per Y atom), α-Ga and diamond Si."], "values": {"formation_energy_eV_per_atom": -0.704, "energy_above_hull_meV_per_atom": 29, "cohesive_energy_eV_per_atom": 4.58, "band_gap_eV": 0.0, "states_at_fermi_level_per_eV_per_atom": 0.19, "unenhanced_sommerfeld_coefficient_mJ_per_K2_per_mol_of_atoms": 0.46, "density_g_per_cm3": 5.28, "volume_Å3_per_atom": 19.59, "magnetic_order": "none", "dimensions_of_bonding": 3, "is_polar": false, "nearest_neighbours_Å": {"Ga–Si": 2.36, "Y–Ga": 3.09, "Y–Si": 3.09}, "neighbours": {"Y1": "6 Si at 3.09 Å and 6 Ga at 3.14 Å", "Y2": "6 Ga at 3.09 Å and 6 Si at 3.14 Å", "Ga": "3 Si at 2.36 Å and 6 Y (3 at 3.09 and 3 at 3.14 Å)", "Si": "3 Ga at 2.36 Å and 6 Y (3 at 3.09 and 3 at 3.14 Å)"}, "shortest_distances_of_other_pairs_Å": {"Ga–Ga": 3.97}, "lowest_mixture_of_other_formulas": [{"formula": "Y3Ga4Si2", "space_group": "C2/m", "share_of_atoms": 0.75, "formation_energy_eV_per_atom": -0.749, "structure_is_from": "Alexandria"}, {"formula": "Y3Si5", "space_group": "P-62c", "share_of_atoms": 0.222, "formation_energy_eV_per_atom": -0.725, "structure_is_from": "our own calculations"}, {"formula": "Si", "share_of_atoms": 0.028}], "energy_above_that_mixture_meV_per_atom": 19}, "structure": {"cell": {"a": 4.094, "c": 16.197}, "sites": [["Y", "2a", 0, 0, 0], ["Y", "2b", 0, 0, 0.25], ["Ga", "4f", "1/3", "2/3", 0.1275], ["Si", "4f", "1/3", "2/3", 0.6228]], "relaxed_in": "r²SCAN", "before_relaxation": {"source": "a calculated one from the Alexandria database", "space_group": "P6_3/mmc", "cell": {"a": 4.132, "c": 16.049}, "sites": [["Y", "2a", 0, 0, 0], ["Y", "2b", 0, 0, 0.25], ["Ga", "4f", "1/3", "2/3", 0.1273], ["Si", "4f", "1/3", "2/3", 0.6228]]}}, "notes_on_the_results": {"notes": ["The crystal lies 29 meV per atom above another structure of this formula, one from Alexandria in space group Imma. That structure has a formation energy of −0.733 eV per atom and 19.8 Å³ per atom, and is listed with 6 atoms in its primitive cell. On its own mesh of k-points, that structure's gap is zero in r²SCAN.", "No lower state came from starting with parallel spins.", "It has no gap, as the valence and conduction bands overlap, by at least 0.50 eV."]}, "run_times": {"relaxation_and_ground_state": ["The learned potential PET-MAD, first guess at the structure, which DFT may not use (12 atoms): 11 s on 4 vCPUs (AMD EPYC).", "r²SCAN single point, 5 runs (12 atoms): from 14 s (243 k-points, light settings) to 26 s (243 k-points, spin-polarised, light settings) on 4 vCPUs (Intel Xeon), summing to 91 s.", "r²SCAN relaxation, 2 runs (12 atoms, 5 steps): 4 s (243 k-points) and 14 s (432 k-points) on 16 vCPUs.", "r²SCAN single point with band energies, 2 runs (12 atoms, 300 k-points): 11 s (bands at 96 k-points) and 15 s (bands at 285 k-points) on 16 vCPUs (Intel Xeon).", "r²SCAN single point with band energies, 2 runs (12 atoms, 300 k-points): 17 s (bands at 11 k-points) and 17 s (bands at 8 k-points) on 4 vCPUs (Intel Xeon).", "Together these used 21 vCPU-minutes."]}}